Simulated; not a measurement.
{"step": "CoCp2* → Co(cyclo[CCHCHCHCH])(Cp)* + H*", "covered_by": "Cl*, 10 in the cell, or 6.4 a nm²", "abbreviations": {"Cp": "cyclopentadienyl, C5H5"}, "face": "CoSi(100)", "about": "Part of a network of reactions for the thermal atomic layer deposition of CoSi on itself. The slab was cut from the crystal at rev-vdW-DF2's lattice (a = 4.419 Å), and is 7.5 Å thick, with its lowest 50% of atoms held and Co and Si outermost. In rev-vdW-DF2 it had the lowest surface energy, by only 1 to 3%, of 29 endings of 6 low-index faces that aren't polar, each in its smallest cell, at chemical potentials midway between those of the film's equilibria with its two neighbouring solids. In rev-vdW-DF2's tests of this slab with Cl, CO and an adatom, a finer k-mesh than the energies' moved an energy of adsorption by up to 0.008 eV (0.5%), a wider cell (where the site was the same) by 0.005 eV (0.3%), and more held layers by 0.01 eV (0.7%), where the percentages are of those energies' mean size. The clean slab has no moment in rev-vdW-DF2, but r²SCAN+rVV10 has a magnetic state that is 20 meV an atom lower, which isn't used.", "method": "Plane-wave PAW DFT in our DFT code. rev-vdW-DF2 made the structures and vibrations, from starts that learned potentials proposed, and r²SCAN+rVV10, optB88-vdW and RPBE are single points on those structures. optB88-vdW is close kin to rev-vdW-DF2, so their agreement shows little. RPBE has no dispersion, so it binds large fragments too weakly, to the slab and to each other. A star marks what is adsorbed. Energies are electronic, with no zero-point energy unless they say so. PET-MAD ran with D3 dispersion. The slab is Co64Si64, with its lowest 64 atoms held, in a cell of 1.56 nm² by 27.5 Å, with a dipole correction. Its k-mesh is 2×2 shifted for structures and 2×2 shifted for energies, which are extrapolated from a Gaussian smearing of 0.2 eV. Each energy had a search for lower electronic states. rev-vdW-DF2's also tested for a magnet, and the other methods have spin only where it found one. In a bond or a structure the slab's atoms are marked (s) and the layer's (l), and z is from the slab's highest atom under the layer alone. Atoms count as bonded within 1.22 times the sum of their covalent radii plus 0.1 Å, and hollows of different stacking aren't told apart. Wavenumbers are with the slab held still, so by the reduced mass the stretch of a bond to one of its atoms is too low, by up to about half where that atom is much the lighter. The layer is held still too, so the stretch of a heavy atom's bond to one of its light atoms can be several times too low. The layer's copies are spectators, and whatever the equation names is added to them. Every structure has that same count, which stay whole on the slab but are arranged anew, and its energy is taken against the layer alone, as its own search arranged it, which needn't be the lowest way. What is added can squeeze the spectators into the rest of a small cell, which can cost more than on a wide face at this coverage. Only a metal atom that is added, bare or in a complex, may bond to spectators, and not if one of its ligands is their like. Any other bond to one counts as another species, and so as another step. Whether such a layer would form, or last at a process's temperature, isn't tested here. Each reactant and product is at its lowest found, in a cell of its own with the whole layer. But CoCp2* was sought by landing the free molecule, so a lower form may lie behind a barrier. A path may pass through such a form, and the values still count from the given one.", "the_layer_alone_in_rev-vdW-DF2": {"copies_by_their_bonds": {"Cl to 1 Co and 1 Si": 6, "Cl to 1 Co": 2, "Cl to 1 Si": 2}}, "search": "The learned potential PET-MAD began 18 scans and 40 guesses with the bonds half made, tried tops in 64 further arrangements of the spectators, and refined the lowest. DFT tried 3 of its lowest paths, and a lower one may exist. Moves between sites, of the spectators too, are taken to be faster than the step.", "known_errors": ["Against 15 barriers of small molecules on Ru, Rh, Ir and NiAl, derived from measurements (three are those of functionals that match molecular beams, one of them RPBE), the mean absolute error was 0.41 eV (46% of the mean size) in rev-vdW-DF2, 0.50 (55%) in r²SCAN+rVV10, 0.35 (39%) in optB88-vdW and 0.16 (18%) in RPBE. On average rev-vdW-DF2 put the 7 from the gas 0.56 eV (77%) too low, the 5 splittings on the surface 0.29 eV (31%) too low and the 3 recombinations 0.28 eV (22%) too high. In rev-vdW-DF2, 29 differences between them of over 0.2 eV (0.87 on average) were 58% off, and 86% had the right sign. So rev-vdW-DF2 missed our pass mark (0.2 eV and 25%, with differences under 50% off and 85% right in sign). RPBE met it. Trends between faces are barely tested. No measured case had a halogen, a precursor or a large ligand, or was on Mo or a silicide.", "In all 26 whole reactions that were checked against tabulated enthalpies (of metal halides, carbonyls and RuO₄), all four methods put the way from the gaseous precursor to the film too far uphill, by a mean 1.6 to 1.9 eV a molecule (47% to 57% of the mean size). Their spread doesn't show this error, and how it's shared among the steps is unknown.", "That check is of clean faces. Among spectators only two values were checked, water's binding among O on Ru and CO's barrier to burning among O on Rh (with 0.44 of a layer, against the measured 0.5), and the mean absolute error was 0.18 eV (20% of the mean size) in rev-vdW-DF2, 0.33 (37%) in r²SCAN+rVV10, 0.18 (21%) in optB88-vdW and 0.27 (30%) in RPBE. These are too few for a pass.", "A lower arrangement may exist. A fragment that is no step's reactant has seldom had such a start.", "Of 161 random states and tops on covered faces, a search twice as long from another seed found one lower by over 0.1 eV for 29 (18%), by 1.12 eV at most, and only a higher one for 25. It found one for 1 of the 2 that had none.", "In 14 random cases with no spin in the narrower cells, VASP's r²SCAN+rVV10 gave the saddles' heights over their two ends within 0.008 eV of this program's on average (1.0% of their mean size), and 0.04 eV at worst."], "outcome": "The top is a saddle that was converged on DFT's forces, with a negative curvature along its mode. DFT relaxations from its two sides gave the structures before and after it. Those could stop at 0.05 eV/Å, so either may be a shelf and no true minimum.", "top_above_the_reactants_eV": {"covered": {"rev-vdW-DF2": 0.75, "r²SCAN+rVV10": 0.78, "optB88-vdW": 0.83, "RPBE": 1.7, "range": "0.95 eV, 94% of their mean size (0.08 eV without RPBE)"}, "clean": {"rev-vdW-DF2": 0.2, "r²SCAN+rVV10": 0.09, "optB88-vdW": 0.24, "RPBE": 0.39}}, "top_above_the_free_molecule_eV": {"covered": {"rev-vdW-DF2": -1.47, "r²SCAN+rVV10": -1.52, "optB88-vdW": -1.53, "RPBE": 0.57, "range": "2.10 eV, 165% of their mean size (0.06 eV without RPBE)", "signs": "differ, but only by RPBE's"}, "clean": {"rev-vdW-DF2": -1.21, "r²SCAN+rVV10": -1.25, "optB88-vdW": -1.16, "RPBE": 0.11}}, "rise_of_the_top_from_the_clean_face_eV": {"rev-vdW-DF2": -0.26, "r²SCAN+rVV10": -0.28, "optB88-vdW": -0.37, "RPBE": 0.46, "range": "0.83 eV, 242% of their mean size (0.11 eV without RPBE)", "signs": "differ, but only by RPBE's"}, "rates": {"about": "By transition-state theory, at kT/h over the highest in free energy of the top and the two sides, with no tunnelling, diffusion or count of equivalent paths. Where two fragments meet, a constant is per site, and is to be multiplied by both coverages. The adsorbate's atoms vibrate harmonically on a rigid slab, with imaginary modes and those under 50 cm⁻¹ raised to that, which understates the entropy of what is loosely bound. They leave out the layer's own vibrations and the entropy of its arrangements. The products apart have no energy here, so no rise to them is counted.", "°C": [200, 300, 400], "forward": {"rev-vdW-DF2_zero_point_change_to_the_top_eV": -0.16, "rev-vdW-DF2_prefactor_over_the_top_at_300_°C_per_s": "6.1e+11", "log10_rate_constant_per_s": {"rev-vdW-DF2": [5.4, 6.6, 7.4], "r²SCAN+rVV10": [5.1, 6.4, 7.2], "optB88-vdW": [4.6, 5.9, 6.8], "RPBE": [-4.8, -1.8, 0.3], "range": [10.2, 8.4, 7.1], "range_without_RPBE": [0.8, 0.7, 0.6]}}, "from_the_gas": {"about": "Of an ideal gas that is trapped at every collision, and then either leaves or takes this step, on 15 sites a nm². It assumes a free way to where the path begins, which may be a ready hole in the layer, so the real chance may be orders of magnitude lower.", "collisions_per_site_and_s_at_10_Pa": [5900.0, 5300.0, 4900.0], "log10_chance_per_collision_if_the_way_in_is_free": {"rev-vdW-DF2": [0.0, 0.0, 0.0], "r²SCAN+rVV10": [0.0, 0.0, 0.0], "optB88-vdW": [0.0, 0.0, 0.0], "RPBE": [-12.8, -11.6, -10.7], "range": [12.8, 11.6, 10.7], "range_without_RPBE": [0.0, 0.0, 0.0]}}}, "in_rev-vdW-DF2": {"apart": {"CoCp2*": "it lies clear of the slab"}, "along_the_path": {"before": {"eV_against_the_top_on_the_structures_mesh": -0.61, "parting_C18–H19_Å": 1.12, "bonded": "no bond to the slab"}, "top": {"eV_against_the_top_on_the_structures_mesh": 0.0, "parting_C18–H19_Å": 1.88, "bonded": "C to 1 Co; H to 1 Co"}, "after": {"eV_against_the_top_on_the_structures_mesh": -0.02, "parting_C18–H19_Å": 2.24, "bonded": "C to 1 Co; H to 1 Co"}}, "at_the_top": {"bonds_to_the_slab_Å": {"C18–Co(s)": [1.96], "H19–Co(s)": [1.48]}, "own_bonds_Å": {"Co1–C2": 2.04, "Co1–C4": 2.04, "C2–C4": 1.43, "Co1–C6": 2.04, "C4–C6": 1.43, "Co1–C8": 2.05, "C6–C8": 1.43, "Co1–C10": 2.04, "C2–C10": 1.43, "C8–C10": 1.43, "Co1–C12": 2.01, "Co1–C14": 2.0, "C12–C14": 1.43, "Co1–C16": 2.04, "C14–C16": 1.43, "Co1–C18": 2.18, "C16–C18": 1.44, "Co1–C20": 2.04, "C12–C20": 1.43, "C18–C20": 1.45}, "bader_charge_e": 0.43, "bader_charges_e": {"Co1": 0.72, "C2": -0.1, "C4": -0.1, "C6": -0.09, "C8": -0.08, "C10": -0.09, "C12": -0.08, "C14": -0.08, "C16": -0.12, "C18": -0.2, "C20": -0.11}, "work_function_eV": {"the_layer_alone": 6.02, "with_it": 4.61}, "wavenumbers_cm-1": "457i 51 56 77 100 101 153 176 225 233 322 378 380 402 433 455 496 564 576 581 581 805 813 828 832 834 837 843 853 868 894 906 913 922 998 999 1012 1023 1043 1049 1058 1110 1115 1176 1244 1280 1325 1343 1357 1365 1396 1404 1408 2001 3086 3125 3135 3137 3146 3147 3152 3157 3164", "to_the_nearest_spectators_Å": ["H17–Cl(l) 2.52", "H19–Cl(l) 2.57", "H11–Cl(l) 2.74"], "structure_Å": "Co1 0.00 0.00 3.80; C2 -0.79 0.29 5.65; H3 -0.75 1.24 6.18; C4 0.21 -0.73 5.68; H5 1.13 -0.71 6.25; C6 -0.20 -1.77 4.79; H7 0.36 -2.67 4.56; C8 -1.45 -1.39 4.21; H9 -2.00 -1.95 3.46; C10 -1.81 -0.11 4.73; H11 -2.68 0.48 4.44; C12 1.81 0.77 3.40; H13 2.67 0.73 4.07; C14 0.80 1.79 3.38; H15 0.75 2.66 4.03; C16 -0.14 1.44 2.36; H17 -1.05 2.01 2.14; C18 0.32 0.27 1.66; H19 -0.85 -1.07 1.03; C20 1.48 -0.19 2.40; H21 2.04 -1.10 2.19; Co(s) -0.25 -0.36 -0.11; Cl(l) -3.11 3.42 1.86; Cl(l) 0.12 -3.29 1.88; Cl(l) -3.30 0.05 1.81"}}, "notes": ["CoCp2* is bound differently on the clean face (C to 1 Co (×2)), so the two faces' values are of unlike states."], "doubts": ["The barrier to getting through the layer from the gas has no estimate here, and may be what limits this step.", "Some of these results are doubtful; see the notes after them."], "notes_on_the_results": {"doubts": ["CoCp2* has no bond to the surface, but a Bader charge of +0.88 e in rev-vdW-DF2. The energy of such a transfer of charge depends on the cell's area, and these functionals tend to overstate it.", "CoCp2* on the clean face has a moment, but r²SCAN+rVV10 would make the whole slab a magnet. So that method ran without spin, and its energy includes rev-vdW-DF2's change with spin, of -0.00 eV."]}, "run_times": ["a search for a fragment's layers with the learned potential PET-MAD (152 atoms): 6,152 s on 16 vCPUs (AMD EPYC).", "anneals by molecular dynamics, and relaxations with a learned potential, and not DFT (138 atoms): 116 s on one shared H100.", "relaxations with a learned potential, and not DFT (138 atoms): 2 s on one shared H100.", "rev-vdW-DF2 relaxation of a slab in our DFT code, 4 runs (138 atoms): 131 to 196 s each on 16 vCPUs (AMD EPYC).", "rev-vdW-DF2 single point on a slab in our DFT code, with a search for lower electronic states, 4 runs (138 to 159 atoms): 87 to 1,662 s each on 16 vCPUs (AMD EPYC).", "a search for a fragment's poses with the learned potential PET-MAD (149 atoms): 1,443 s on 16 vCPUs (AMD EPYC).", "a search for a step's saddles with the learned potential PET-MAD, 2 runs (149 to 159 atoms): 1,020 to 2,181 s each on 16 vCPUs (AMD EPYC).", "a search for a fragment's poses among spectators with the learned potential PET-MAD (159 atoms): 548 s on 16 vCPUs (Intel Xeon).", "rev-vdW-DF2 search for a saddle and its ends in our DFT code, with the learned potential PET-MAD choosing the steps (159 atoms): 1,139 s on 16 vCPUs (AMD EPYC).", "r²SCAN+rVV10 single point on a slab in our DFT code, with a search for lower electronic states, 2 runs (138 to 159 atoms): 441 to 1,375 s each on 16 vCPUs (AMD EPYC, Intel Xeon).", "optB88-vdW single point on a slab in our DFT code, with a search for lower electronic states, 2 runs (138 to 159 atoms): 81 to 100 s each on 16 vCPUs (AMD EPYC).", "RPBE single point on a slab in our DFT code, with a search for lower electronic states, 2 runs (138 to 159 atoms): 54 to 64 s each on 16 vCPUs (AMD EPYC).", "rev-vdW-DF2 force constants of an adsorbate by finite differences in our DFT code, 4 runs (159 atoms): 914 to 2,090 s each on 16 vCPUs (AMD EPYC, Intel Xeon)."]}